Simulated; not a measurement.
{"formula": "SrSe", "space_group": "Fm-3m", "property": "the electronic permittivity and Born charges in a chosen functional, on the same structure", "method": {"name": "the electrons' response, starting from the crystal as relaxed in r²SCAN+rVV10", "program": "our DFT code", "settings": {"functional": "hse06"}, "run_in": "HSE06", "as_run": ["Our DFT code calculated the response to a field by perturbation theory in HSE06, on the structure from r²SCAN+rVV10."], "by_quantity": ["birefringence: HSE06, on the structure from r²SCAN+rVV10, of the electrons alone, at long wavelengths; in size", "electronic permittivity: HSE06, on the structure from r²SCAN+rVV10", "refractive index: HSE06, on the structure from r²SCAN+rVV10, of the electrons alone, at long wavelengths"], "in_general": "Perturbation theory in the chosen functional, with no U, gives the electrons' response to a uniform field, with local fields and exchange and correlation. The structure and magnetic order stay the ground state's, so a difference between functionals is the electrons' alone. Against about 20 crystals' measurements, the mean permittivity in PBEsol was typically 10% high, in r²SCAN 4% high and in HSE06 2% off, more at narrow gaps. Our DFT code, or in a repeat VASP, gives the permittivity and the Born charges, and our own scripts impose the crystal's symmetry and the charges' sum rule, and take square roots for the indices."}, "notes": ["Our DFT code calculated the response to a field by perturbation theory in HSE06, on the structure from r²SCAN+rVV10."], "structure": {"cell": {"a": 6.242}, "sites": [["Sr", "4a", 0, 0, 0], ["Se", "4b", 0.5, 0.5, 0.5]], "relaxed_in": "r²SCAN+rVV10", "starting_structure": "a measured one from the Crystallography Open Database"}, "values": {"electronic_permittivity_in_HSE06": 4.67, "refractive_index_in_HSE06": 2.16, "birefringence_in_HSE06": 0}, "notes_on_the_results": {"notes": ["Electronic permittivity ε∞, with the ions held: 4.67. Well below the gap and above the vibrations, the mean gives a refractive index of 2.160.", "Born charges in e, as means over directions: Sr +2.34, Se −2.34."]}, "run_times": {"this_calculation": ["Our DFT code, HSE06 single point (2 atoms, 4×4×4 k-mesh): 7 s on 16 vCPUs (Intel Xeon).", "Our DFT code, HSE06 DFPT permittivity and Born charges with their ground state (2 atoms, 4×4×4 k-mesh, 4×4×4 k-mesh for the field's response in a reduced basis, 3×3×3 k-mesh for the exact exchange in that response): 58 s on 16 vCPUs (Intel Xeon).", "Together these used 17 vCPU-minutes."]}}